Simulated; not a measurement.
{"material": "amorphous Al₀.₈Ge₀.₂O₁.₆ on 4H-SiC", "family": "amorphous insulators on GaN and silicon carbide", "design": {"channel": "4H-SiC", "host": "Al", "guest": "Ge", "share": 0.2, "nitrogen": 0}, "what": "one periodic stack of amorphous Al₀.₈Ge₀.₂O₁.₆ and 4H-SiC(0001), with two interfaces", "formula": "Al36C120Ge9H24O84Si120", "method": "Quenched from the melt with the learned potential PET-MAD, and partly relaxed in r²SCAN with the channel's inner planes held. The barriers use this stack's line-up, HSE06 edges for the channel, and dielectric-dependent PBE0 edges for the vibrating glass. The channel is two mirrored halves, whose backs are capped with hydrogen and face each other across a gap.", "check_against_measurements": {"summary": "Barriers for holes were compared with 18 photoemission values from three groups, mostly of simple oxides on GaN. A change of insulator within one group's values was 0.63 eV off, against 1.03 eV for predicting no change, but among the metal oxides alone it was hardly better than predicting no change. Barriers for electrons failed the same check (1.6 eV off, no better than no change), and oxynitrides, the interface's own dipole and the other properties are unchecked.", "properties": {"barrier for holes": {"bar": "missed, with an error in a change of 0.63 eV, where 0.5 was allowed and predicting no change gives 1.03", "least_change_taken_as_resolved": "0.65 eV"}}, "failed": {"barrier for electrons": "an error in a change of 1.63 eV, against a bar of 0.50 and 1.60 for predicting no change"}}, "known_limit": "Against 12 measured cases on GaN and SiC, ten of this method's conduction edges were within about 0.8 eV, as often high as low. MgO's was about 3 eV too low, and that of an oxide of Al and Ti 1.5 eV too high. So a change in the barrier for electrons between insulators was no better than predicting none.", "caveats": ["By our own rule, a cell is partly crystallised if its cations' strongest Bragg peak is over half a perfect crystal's. Glassy ones have 0.15 to 0.4 of it, and some lie between.", "The hybrid's gaps of these glasses can miss those of real films by about 2 eV either way. Silica's is 9.9 eV against a measured 8.9 (Afanas'ev and Stesmans, 2000), and MgO's barriers on GaN are 2.3 eV for holes and 0.1 for electrons, against a measured 1.2 and 2.8 (Supardan and colleagues, 2019)."], "against_photoemission": "This very pair wasn't compared. In the check's Al₂O₃ on 4H-SiC, the insulator's conduction edge over the channel's valence edge is 0.82 eV below one group's measured value, and the barrier for holes is 0.71 eV above one group's measured value. This design may miss by another amount.", "quench_ps": 13.8, "partly_crystallised": false, "strongest_bragg_peak_of_the_cations": 0.303, "barriers_ev": {"electrons": 1.533, "holes": 2.126}, "r2scan_gap_at_one_k_point_ev": 0.015, "largest_force_left_ev_angstrom": 0.084, "structure_from_learned_potential": {"lattice_angstrom": [[9.228, 5.328, 0.0], [-9.228, 5.328, 0.0], [0.0, 0.0, 47.285]], "sites_fractional": [["Si", 0.9996, 0.5026, 0.5781], ["Si", 0.1696, 0.841, 0.5829], ["Si", 0.0041, 0.0039, 0.5789], ["Si", 0.1744, 0.3449, 0.5816], ["Si", 0.3345, 0.6718, 0.5797], ["Si", 0.3405, 0.1721, 0.5813], ["Si", 0.5058, 0.5007, 0.5802], ["Si", 0.6665, 0.8334, 0.5791], ["Si", 0.5018, 0.0012, 0.5796], ["Si", 0.6695, 0.3339, 0.5786], ["Si", 0.8359, 0.6695, 0.5813], ["Si", 0.8332, 0.1646, 0.5783], ["C", 0.1684, 0.6721, 0.5669], ["C", 0.3358, 0.003, 0.5672], ["C", 0.1729, 0.1743, 0.5678], ["C", 0.3391, 0.5064, 0.5669], ["C", 0.5006, 0.8351, 0.566], ["C", 0.504, 0.3351, 0.5656], ["C", 0.6694, 0.6687, 0.5666], ["C", 0.8344, 1.0, 0.5651], ["C", 0.6683, 0.1672, 0.5656], ["C", 0.833, 0.5024, 0.5658], ["C", 0.0031, 0.8354, 0.567], ["C", 0.0024, 0.334, 0.5667], ["Si", 0.1672, 0.6686, 0.5269], ["Si", 0.3332, 0.0003, 0.5271], ["Si", 0.1682, 0.1686, 0.5272], ["Si", 0.3343, 0.501, 0.5268], ["Si", 0.4998, 0.8333, 0.5263], ["Si", 0.5004, 0.3334, 0.5263], ["Si", 0.6673, 0.6668, 0.5268], ["Si", 0.8334, 0.9997, 0.526], ["Si", 0.6665, 0.1666, 0.526], ["Si", 0.8327, 0.5007, 0.5263], ["Si", 0.0007, 0.8332, 0.5271], ["Si", 0.0008, 0.333, 0.5266], ["C", 0.1667, 0.5, 0.5131], ["C", 0.3333, 0.8333, 0.5131], ["C", 0.1667, 1.0, 0.5131], ["C", 0.3333, 0.3333, 0.5131], ["C", 0.5, 0.6667, 0.5131], ["C", 0.5, 0.1667, 0.5131], ["C", 0.6667, 0.5, 0.5131], ["C", 0.8333, 0.8333, 0.5131], ["C", 0.6667, 1.0, 0.5131], ["C", 0.8333, 0.3333, 0.5131], ["C", 0.0, 0.6667, 0.5131], ["C", 0.0, 0.1667, 0.5131], ["Si", 0.1667, 0.5, 0.4731], ["Si", 0.3333, 0.8333, 0.4731], ["Si", 0.1667, 1.0, 0.4731], ["Si", 0.3333, 0.3333, 0.4731], ["Si", 0.5, 0.6667, 0.4731], ["Si", 0.5, 0.1667, 0.4731], ["Si", 0.6667, 0.5, 0.4731], ["Si", 0.8333, 0.8333, 0.4731], ["Si", 0.6667, 1.0, 0.4731], ["Si", 0.8333, 0.3333, 0.4731], ["Si", 0.0, 0.6667, 0.4731], ["Si", 0.0, 0.1667, 0.4731], ["C", 0.1667, 0.6667, 0.4597], ["C", 0.3333, 0.0, 0.4597], ["C", 0.1667, 0.1667, 0.4597], ["C", 0.3333, 0.5, 0.4597], ["C", 0.5, 0.8333, 0.4597], ["C", 0.5, 0.3333, 0.4597], ["C", 0.6667, 0.6667, 0.4597], ["C", 0.8333, 0.0, 0.4597], ["C", 0.6667, 0.1667, 0.4597], ["C", 0.8333, 0.5, 0.4597], ["C", 0.0, 0.8333, 0.4597], ["C", 0.0, 0.3333, 0.4597], ["Si", 0.1667, 0.6667, 0.4198], ["Si", 0.3333, 0.0, 0.4198], ["Si", 0.1667, 0.1667, 0.4198], ["Si", 0.3333, 0.5, 0.4198], ["Si", 0.5, 0.8333, 0.4198], ["Si", 0.5, 0.3333, 0.4198], ["Si", 0.6667, 0.6667, 0.4198], ["Si", 0.8333, 0.0, 0.4198], ["Si", 0.6667, 0.1667, 0.4198], ["Si", 0.8333, 0.5, 0.4198], ["Si", 0.0, 0.8333, 0.4198], ["Si", 0.0, 0.3333, 0.4198], ["C", 1.0, 0.5, 0.4066], ["C", 0.1667, 0.8333, 0.4066], ["C", 0.0, 0.0, 0.4066], ["C", 0.1667, 0.3333, 0.4066], ["C", 0.3333, 0.6667, 0.4066], ["C", 0.3333, 0.1667, 0.4066], ["C", 0.5, 0.5, 0.4066], ["C", 0.6667, 0.8333, 0.4066], ["C", 0.5, 1.0, 0.4066], ["C", 0.6667, 0.3333, 0.4066], ["C", 0.8333, 0.6667, 0.4066], ["C", 0.8333, 0.1667, 0.4066], ["Si", 1.0, 0.5, 0.3666], ["Si", 0.1667, 0.8333, 0.3666], ["Si", 0.0, 0.0, 0.3666], ["Si", 0.1667, 0.3333, 0.3666], ["Si", 0.3333, 0.6667, 0.3666], ["Si", 0.3333, 0.1667, 0.3666], ["Si", 0.5, 0.5, 0.3666], ["Si", 0.6667, 0.8333, 0.3666], ["Si", 0.5, 1.0, 0.3666], ["Si", 0.6667, 0.3333, 0.3666], ["Si", 0.8333, 0.6667, 0.3666], ["Si", 0.8333, 0.1667, 0.3666], ["C", 0.1667, 0.6667, 0.3532], ["C", 0.3333, 0.0, 0.3532], ["C", 0.1667, 0.1667, 0.3532], ["C", 0.3333, 0.5, 0.3532], ["C", 0.5, 0.8333, 0.3532], ["C", 0.5, 0.3333, 0.3532], ["C", 0.6667, 0.6667, 0.3532], ["C", 0.8333, 0.0, 0.3532], ["C", 0.6667, 0.1667, 0.3532], ["C", 0.8333, 0.5, 0.3532], ["C", 0.0, 0.8333, 0.3532], ["C", 0.0, 0.3333, 0.3532], ["H", 0.1667, 0.6667, 0.3306], ["H", 0.3333, 0.0, 0.3306], ["H", 0.1667, 0.1667, 0.3306], ["H", 0.3333, 0.5, 0.3306], ["H", 0.5, 0.8333, 0.3306], ["H", 0.5, 0.3333, 0.3306], ["H", 0.6667, 0.6667, 0.3306], ["H", 0.8333, 0.0, 0.3306], ["H", 0.6667, 0.1667, 0.3306], ["H", 0.8333, 0.5, 0.3306], ["H", 0.0, 0.8333, 0.3306], ["H", 0.0, 0.3333, 0.3306], ["Si", 0.9977, 0.5087, 0.0018], ["Si", 0.1685, 0.8377, 0.9991], ["Si", 0.9995, 0.004, 0.9993], ["Si", 0.1688, 0.3387, 0.9991], ["Si", 0.3271, 0.6679, 0.9979], ["Si", 0.3305, 0.1654, 0.998], ["Si", 0.5024, 0.503, 0.999], ["Si", 0.6653, 0.8372, 0.9998], ["Si", 0.5053, 0.0073, 0.0004], ["Si", 0.6698, 0.3388, 0.0009], ["Si", 0.8327, 0.6758, 0.0005], ["Si", 0.838, 0.177, 0.9998], ["C", 0.1662, 0.6721, 0.0138], ["C", 0.3346, 0.0025, 0.013], ["C", 0.1665, 0.1699, 0.0126], ["C", 0.3358, 0.505, 0.0122], ["C", 0.497, 0.8347, 0.0123], ["C", 0.4982, 0.333, 0.0126], ["C", 0.6658, 0.6708, 0.0141], ["C", 0.8336, 0.006, 0.0131], ["C", 0.6701, 0.1731, 0.0141], ["C", 0.8316, 0.5074, 0.0146], ["C", 0.002, 0.838, 0.0131], ["C", 0.004, 0.3422, 0.0137], ["Si", 0.167, 0.6679, 0.0532], ["Si", 0.3333, 0.0004, 0.0528], ["Si", 0.1667, 0.1672, 0.0526], ["Si", 0.334, 0.5012, 0.0524], ["Si", 0.499, 0.8329, 0.0526], ["Si", 0.4992, 0.3327, 0.0526], ["Si", 0.6663, 0.6672, 0.0532], ["Si", 0.8335, 0.0012, 0.0528], ["Si", 0.6672, 0.1677, 0.0534], ["Si", 0.8328, 0.5015, 0.0537], ["Si", 0.0004, 0.834, 0.053], ["Si", 0.001, 0.3347, 0.0531], ["C", 0.1667, 0.5, 0.0664], ["C", 0.3333, 0.8333, 0.0664], ["C", 0.1667, 1.0, 0.0664], ["C", 0.3333, 0.3333, 0.0664], ["C", 0.5, 0.6667, 0.0664], ["C", 0.5, 0.1667, 0.0664], ["C", 0.6667, 0.5, 0.0664], ["C", 0.8333, 0.8333, 0.0664], ["C", 0.6667, 1.0, 0.0664], ["C", 0.8333, 0.3333, 0.0664], ["C", 0.0, 0.6667, 0.0664], ["C", 0.0, 0.1667, 0.0664], ["Si", 0.1667, 0.5, 0.1065], ["Si", 0.3333, 0.8333, 0.1065], ["Si", 0.1667, 1.0, 0.1065], ["Si", 0.3333, 0.3333, 0.1065], ["Si", 0.5, 0.6667, 0.1065], ["Si", 0.5, 0.1667, 0.1065], ["Si", 0.6667, 0.5, 0.1065], ["Si", 0.8333, 0.8333, 0.1065], ["Si", 0.6667, 1.0, 0.1065], ["Si", 0.8333, 0.3333, 0.1065], ["Si", 0.0, 0.6667, 0.1065], ["Si", 0.0, 0.1667, 0.1065], ["C", 0.1667, 0.6667, 0.1198], ["C", 0.3333, 0.0, 0.1198], ["C", 0.1667, 0.1667, 0.1198], ["C", 0.3333, 0.5, 0.1198], ["C", 0.5, 0.8333, 0.1198], ["C", 0.5, 0.3333, 0.1198], ["C", 0.6667, 0.6667, 0.1198], ["C", 0.8333, 0.0, 0.1198], ["C", 0.6667, 0.1667, 0.1198], ["C", 0.8333, 0.5, 0.1198], ["C", 0.0, 0.8333, 0.1198], ["C", 0.0, 0.3333, 0.1198], ["Si", 0.1667, 0.6667, 0.1598], ["Si", 0.3333, 0.0, 0.1598], ["Si", 0.1667, 0.1667, 0.1598], ["Si", 0.3333, 0.5, 0.1598], ["Si", 0.5, 0.8333, 0.1598], ["Si", 0.5, 0.3333, 0.1598], ["Si", 0.6667, 0.6667, 0.1598], ["Si", 0.8333, 0.0, 0.1598], ["Si", 0.6667, 0.1667, 0.1598], ["Si", 0.8333, 0.5, 0.1598], ["Si", 0.0, 0.8333, 0.1598], ["Si", 0.0, 0.3333, 0.1598], ["C", 1.0, 0.5, 0.1729], ["C", 0.1667, 0.8333, 0.1729], ["C", 0.0, 0.0, 0.1729], ["C", 0.1667, 0.3333, 0.1729], ["C", 0.3333, 0.6667, 0.1729], ["C", 0.3333, 0.1667, 0.1729], ["C", 0.5, 0.5, 0.1729], ["C", 0.6667, 0.8333, 0.1729], ["C", 0.5, 1.0, 0.1729], ["C", 0.6667, 0.3333, 0.1729], ["C", 0.8333, 0.6667, 0.1729], ["C", 0.8333, 0.1667, 0.1729], ["Si", 1.0, 0.5, 0.213], ["Si", 0.1667, 0.8333, 0.213], ["Si", 0.0, 0.0, 0.213], ["Si", 0.1667, 0.3333, 0.213], ["Si", 0.3333, 0.6667, 0.213], ["Si", 0.3333, 0.1667, 0.213], ["Si", 0.5, 0.5, 0.213], ["Si", 0.6667, 0.8333, 0.213], ["Si", 0.5, 1.0, 0.213], ["Si", 0.6667, 0.3333, 0.213], ["Si", 0.8333, 0.6667, 0.213], ["Si", 0.8333, 0.1667, 0.213], ["C", 0.1667, 0.6667, 0.2263], ["C", 0.3333, 0.0, 0.2263], ["C", 0.1667, 0.1667, 0.2263], ["C", 0.3333, 0.5, 0.2263], ["C", 0.5, 0.8333, 0.2263], ["C", 0.5, 0.3333, 0.2263], ["C", 0.6667, 0.6667, 0.2263], ["C", 0.8333, 0.0, 0.2263], ["C", 0.6667, 0.1667, 0.2263], ["C", 0.8333, 0.5, 0.2263], ["C", 0.0, 0.8333, 0.2263], ["C", 0.0, 0.3333, 0.2263], ["H", 0.1667, 0.6667, 0.249], ["H", 0.3333, 0.0, 0.249], ["H", 0.1667, 0.1667, 0.249], ["H", 0.3333, 0.5, 0.249], ["H", 0.5, 0.8333, 0.249], ["H", 0.5, 0.3333, 0.249], ["H", 0.6667, 0.6667, 0.249], ["H", 0.8333, 0.0, 0.249], ["H", 0.6667, 0.1667, 0.249], ["H", 0.8333, 0.5, 0.249], ["H", 0.0, 0.8333, 0.249], ["H", 0.0, 0.3333, 0.249], ["O", 0.9822, 0.3062, 0.7654], ["O", 0.8656, 0.7258, 0.7241], ["O", 0.4894, 0.3669, 0.8083], ["O", 0.4227, 0.7353, 0.8798], ["O", 0.512, 0.4081, 0.666], ["Al", 0.4126, 0.2464, 0.6862], ["Ge", 0.5473, 0.503, 0.7807], ["O", 0.3634, 0.1865, 0.6152], ["O", 0.6999, 0.9511, 0.8617], ["Al", 0.8615, 0.858, 0.6906], ["O", 0.6697, 0.845, 0.6137], ["O", 0.9866, 0.9842, 0.9653], ["O", 0.3554, 0.9053, 0.6642], ["Al", 0.1238, 0.4203, 0.6906], ["O", 0.7475, 0.9874, 0.7669], ["O", 0.1315, 0.5305, 0.6598], ["Al", 0.8565, 0.3468, 0.9448], ["O", 0.1706, 0.8354, 0.964], ["O", 0.0196, 0.2209, 0.6902], ["O", 0.4538, 0.6779, 0.6573], ["O", 0.5557, 0.9192, 0.9137], ["O", 0.0002, 0.0836, 0.8625], ["Ge", 0.1871, 0.2714, 0.8415], ["Al", 0.8263, 0.8549, 0.9487], ["O", 0.9837, 0.5247, 0.9675], ["Al", 0.8261, 0.1771, 0.7808], ["O", 0.1964, 0.1385, 0.7991], ["Al", 0.094, 0.8048, 0.8906], ["O", 0.3147, 0.1415, 0.9641], ["O", 0.2461, 0.1001, 0.6706], ["O", 0.8754, 0.9926, 0.662], ["O", 0.2934, 0.6571, 0.9643], ["O", 0.1881, 0.3808, 0.6158], ["Al", 0.6438, 0.8442, 0.8919], ["O", 0.72, 0.2286, 0.9209], ["O", 0.9698, 0.564, 0.7527], ["O", 0.2011, 0.4775, 0.7254], ["O", 0.5102, 0.574, 0.7129], ["O", 0.5232, 0.4991, 0.9653], ["Al", 0.6735, 0.0222, 0.7345], ["O", 0.8409, 0.1666, 0.8177], ["O", 0.1776, 0.8603, 0.6169], ["O", 0.6128, 0.6619, 0.8898], ["O", 0.3713, 0.4464, 0.8557], ["O", 0.3183, 0.4835, 0.9138], ["Al", 0.0312, 0.4426, 0.7415], ["O", 0.8214, 0.9063, 0.9133], ["Al", 0.6751, 0.5064, 0.9499], ["Al", 0.1381, 0.1471, 0.6934], ["Al", 0.0303, 0.8789, 0.7383], ["O", 0.834, 0.6654, 0.6152], ["O", 0.7177, 0.163, 0.7029], ["Al", 0.6029, 0.2714, 0.7436], ["O", 0.8471, 0.5078, 0.6633], ["O", 0.6614, 0.314, 0.6138], ["Al", 0.6633, 0.1598, 0.6351], ["O", 0.3848, 0.4368, 0.7644], ["Al", 0.7923, 0.3544, 0.6884], ["O", 0.0772, 0.1968, 0.9139], ["Al", 0.4188, 0.5712, 0.8843], ["Al", 0.3511, 0.448, 0.7285], ["Al", 0.7834, 0.8588, 0.782], ["Al", 0.1962, 0.9246, 0.6528], ["Ge", 0.8233, 0.0998, 0.683], ["O", 0.6688, 0.4552, 0.7628], ["O", 0.4682, 0.1555, 0.7112], ["Al", 0.5148, 0.3343, 0.632], ["O", 0.7294, 0.6997, 0.6715], ["Al", 0.3735, 0.0104, 0.7374], ["O", 0.8492, 0.2071, 0.9665], ["Al", 0.8561, 0.6706, 0.6515], ["Al", 0.9583, 0.4558, 0.6452], ["Al", 0.1412, 0.6283, 0.9441], ["Ge", 0.2814, 0.009, 0.8427], ["Al", 0.4648, 0.8449, 0.6414], ["O", 0.0209, 0.9859, 0.7112], ["O", 0.8104, 0.139, 0.6132], ["O", 0.6493, 0.4576, 0.8602], ["O", 0.2704, 0.8958, 0.871], ["Ge", 0.2825, 0.5257, 0.6417], ["O", 0.7386, 0.5135, 0.9176], ["O", 0.0421, 0.4394, 0.9273], ["O", 0.5118, 0.4836, 0.6141], ["O", 0.5579, 0.2011, 0.6614], ["Ge", 0.8208, 0.5575, 0.7377], ["O", 0.7092, 0.4042, 0.7158], ["Al", 0.5147, 0.0423, 0.6859], ["O", 0.3391, 0.6866, 0.615], ["O", 0.9574, 0.8827, 0.7715], ["Ge", 0.8455, 0.042, 0.8405], ["O", 0.696, 0.3637, 0.9664], ["O", 0.4879, 0.9454, 0.7239], ["O", 0.3149, 0.1905, 0.8539], ["O", 0.6283, 0.0, 0.6603], ["O", 0.1755, 0.3397, 0.9653], ["O", 0.4365, 0.1607, 0.762], ["O", 0.275, 0.4192, 0.6716], ["O", 0.5231, 0.0219, 0.9668], ["Ge", 0.5728, 0.072, 0.9316], ["O", 0.3921, 0.0161, 0.9194], ["Al", 0.74, 0.5907, 0.8852], ["O", 0.8177, 0.6836, 0.9652], ["Al", 0.8337, 0.9886, 0.6264], ["O", 0.8378, 0.2712, 0.6575], ["O", 0.1853, 0.7345, 0.9128], ["O", 0.7604, 0.9548, 0.7094], ["O", 0.8727, 0.9333, 0.8151], ["O", 0.2971, 0.2725, 0.7123], ["Al", 0.9986, 0.0294, 0.8993], ["Al", 0.3699, 0.8472, 0.8973], ["Al", 0.2404, 0.9949, 0.9404], ["O", 0.9917, 0.0076, 0.6127], ["O", 0.1962, 0.898, 0.7413], ["O", 0.6746, 0.8383, 0.9659], ["O", 0.112, 0.956, 0.9117], ["O", 0.99, 0.5014, 0.6114], ["O", 0.0104, 0.8227, 0.6657], ["O", 0.4161, 0.0737, 0.8176], ["Al", 0.4833, 0.3715, 0.8469], ["O", 0.9211, 0.7228, 0.8796], ["O", 0.6477, 0.6833, 0.7877], ["Ge", 0.158, 0.362, 0.929], ["O", 0.1091, 0.895, 0.8299], ["Al", 0.5352, 0.5849, 0.677], ["Al", 0.3761, 0.1814, 0.7949], ["Al", 0.0491, 0.9657, 0.8039], ["O", 0.6926, 0.1815, 0.757], ["O", 0.5153, 0.9994, 0.6144], ["O", 0.9642, 0.4209, 0.7055]]}, "structure_after_r2scan": {"lattice_angstrom": [[9.228, 5.328, 0.0], [-9.228, 5.328, 0.0], [0.0, 0.0, 47.285]], "sites_fractional": [["Si", 0.9988, 0.4983, 0.5791], ["Si", 0.1697, 0.837, 0.583], ["Si", 0.0006, 0.9997, 0.5791], ["Si", 0.1729, 0.3401, 0.5813], ["Si", 0.3338, 0.6674, 0.5797], ["Si", 0.3374, 0.1681, 0.5809], ["Si", 0.5032, 0.4988, 0.5796], ["Si", 0.6645, 0.8297, 0.5788], ["Si", 0.5013, 0.9982, 0.5798], ["Si", 0.6681, 0.3291, 0.5792], ["Si", 0.835, 0.6647, 0.5818], ["Si", 0.8319, 0.16, 0.5783], ["C", 0.1664, 0.6672, 0.5672], ["C", 0.3342, 0.9993, 0.5672], ["C", 0.1692, 0.1689, 0.5676], ["C", 0.3365, 0.5021, 0.5664], ["C", 0.4984, 0.8315, 0.5659], ["C", 0.5025, 0.3321, 0.5657], ["C", 0.6684, 0.6651, 0.5666], ["C", 0.8317, 0.9956, 0.5648], ["C", 0.667, 0.1639, 0.5657], ["C", 0.8318, 0.4976, 0.5663], ["C", 0.0014, 0.8312, 0.5673], ["C", 0.0005, 0.3298, 0.5668], ["Si", 0.1671, 0.6679, 0.5271], ["Si", 0.3335, 0.0001, 0.5271], ["Si", 0.1679, 0.1679, 0.5272], ["Si", 0.3342, 0.5007, 0.5266], ["Si", 0.4998, 0.8332, 0.5263], ["Si", 0.5009, 0.3334, 0.5264], ["Si", 0.6677, 0.6667, 0.5268], ["Si", 0.8333, 0.9993, 0.5259], ["Si", 0.6667, 0.1665, 0.5262], ["Si", 0.8329, 0.5001, 0.5266], ["Si", 0.0007, 0.8328, 0.5272], ["Si", 0.0007, 0.3327, 0.5267], ["C", 0.1667, 0.5, 0.5131], ["C", 0.3333, 0.8333, 0.5131], ["C", 0.1667, 1.0, 0.5131], ["C", 0.3333, 0.3333, 0.5131], ["C", 0.5, 0.6667, 0.5131], ["C", 0.5, 0.1667, 0.5131], ["C", 0.6667, 0.5, 0.5131], ["C", 0.8333, 0.8333, 0.5131], ["C", 0.6667, 1.0, 0.5131], ["C", 0.8333, 0.3333, 0.5131], ["C", 0.0, 0.6667, 0.5131], ["C", 0.0, 0.1667, 0.5131], ["Si", 0.1667, 0.5, 0.4731], ["Si", 0.3333, 0.8333, 0.4731], ["Si", 0.1667, 1.0, 0.4731], ["Si", 0.3333, 0.3333, 0.4731], ["Si", 0.5, 0.6667, 0.4731], ["Si", 0.5, 0.1667, 0.4731], ["Si", 0.6667, 0.5, 0.4731], ["Si", 0.8333, 0.8333, 0.4731], ["Si", 0.6667, 1.0, 0.4731], ["Si", 0.8333, 0.3333, 0.4731], ["Si", 0.0, 0.6667, 0.4731], ["Si", 0.0, 0.1667, 0.4731], ["C", 0.1667, 0.6667, 0.4597], ["C", 0.3333, 0.0, 0.4597], ["C", 0.1667, 0.1667, 0.4597], ["C", 0.3333, 0.5, 0.4597], ["C", 0.5, 0.8333, 0.4597], ["C", 0.5, 0.3333, 0.4597], ["C", 0.6667, 0.6667, 0.4597], ["C", 0.8333, 0.0, 0.4597], ["C", 0.6667, 0.1667, 0.4597], ["C", 0.8333, 0.5, 0.4597], ["C", 0.0, 0.8333, 0.4597], ["C", 0.0, 0.3333, 0.4597], ["Si", 0.1667, 0.6667, 0.4198], ["Si", 0.3333, 0.0, 0.4198], ["Si", 0.1667, 0.1667, 0.4198], ["Si", 0.3333, 0.5, 0.4198], ["Si", 0.5, 0.8333, 0.4198], ["Si", 0.5, 0.3333, 0.4198], ["Si", 0.6667, 0.6667, 0.4198], ["Si", 0.8333, 0.0, 0.4198], ["Si", 0.6667, 0.1667, 0.4198], ["Si", 0.8333, 0.5, 0.4198], ["Si", 0.0, 0.8333, 0.4198], ["Si", 0.0, 0.3333, 0.4198], ["C", 1.0, 0.5, 0.4066], ["C", 0.1667, 0.8333, 0.4066], ["C", 0.0, 0.0, 0.4066], ["C", 0.1667, 0.3333, 0.4066], ["C", 0.3333, 0.6667, 0.4066], ["C", 0.3333, 0.1667, 0.4066], ["C", 0.5, 0.5, 0.4066], ["C", 0.6667, 0.8333, 0.4066], ["C", 0.5, 1.0, 0.4066], ["C", 0.6667, 0.3333, 0.4066], ["C", 0.8333, 0.6667, 0.4066], ["C", 0.8333, 0.1667, 0.4066], ["Si", 1.0, 0.5, 0.3666], ["Si", 0.1667, 0.8333, 0.3666], ["Si", 0.0, 0.0, 0.3666], ["Si", 0.1667, 0.3333, 0.3666], ["Si", 0.3333, 0.6667, 0.3666], ["Si", 0.3333, 0.1667, 0.3666], ["Si", 0.5, 0.5, 0.3666], ["Si", 0.6667, 0.8333, 0.3666], ["Si", 0.5, 1.0, 0.3666], ["Si", 0.6667, 0.3333, 0.3666], ["Si", 0.8333, 0.6667, 0.3666], ["Si", 0.8333, 0.1667, 0.3666], ["C", 0.1667, 0.6667, 0.3532], ["C", 0.3333, 0.0, 0.3532], ["C", 0.1667, 0.1667, 0.3532], ["C", 0.3333, 0.5, 0.3532], ["C", 0.5, 0.8333, 0.3532], ["C", 0.5, 0.3333, 0.3532], ["C", 0.6667, 0.6667, 0.3532], ["C", 0.8333, 0.0, 0.3532], ["C", 0.6667, 0.1667, 0.3532], ["C", 0.8333, 0.5, 0.3532], ["C", 0.0, 0.8333, 0.3532], ["C", 0.0, 0.3333, 0.3532], ["H", 0.1667, 0.6667, 0.3306], ["H", 0.3333, 0.0, 0.3306], ["H", 0.1667, 0.1667, 0.3306], ["H", 0.3333, 0.5, 0.3306], ["H", 0.5, 0.8333, 0.3306], ["H", 0.5, 0.3333, 0.3306], ["H", 0.6667, 0.6667, 0.3306], ["H", 0.8333, 0.0, 0.3306], ["H", 0.6667, 0.1667, 0.3306], ["H", 0.8333, 0.5, 0.3306], ["H", 0.0, 0.8333, 0.3306], ["H", 0.0, 0.3333, 0.3306], ["Si", 0.9963, 0.5048, 0.001], ["Si", 0.1681, 0.8351, 0.9988], ["Si", 0.9981, 0.0005, 0.9992], ["Si", 0.1667, 0.334, 0.9987], ["Si", 0.3264, 0.6637, 0.9977], ["Si", 0.33, 0.162, 0.9973], ["Si", 0.5027, 0.5005, 0.9982], ["Si", 0.6647, 0.8353, 0.9996], ["Si", 0.5047, 0.0031, 0.0001], ["Si", 0.667, 0.3338, 0.0013], ["Si", 0.832, 0.6716, 0.0007], ["Si", 0.8365, 0.1768, 0.9986], ["C", 0.1643, 0.668, 0.0135], ["C", 0.3339, 0.9993, 0.0129], ["C", 0.1651, 0.1655, 0.0123], ["C", 0.3342, 0.4999, 0.0118], ["C", 0.4949, 0.83, 0.0124], ["C", 0.4955, 0.3291, 0.0124], ["C", 0.6642, 0.6674, 0.0139], ["C", 0.8316, 0.0042, 0.0127], ["C", 0.6671, 0.1683, 0.0142], ["C", 0.8298, 0.5029, 0.0144], ["C", 0.0003, 0.8341, 0.0132], ["C", 0.0024, 0.3385, 0.0133], ["Si", 0.1671, 0.6676, 0.053], ["Si", 0.3338, 0.0005, 0.0527], ["Si", 0.1669, 0.1668, 0.0524], ["Si", 0.3343, 0.5007, 0.0522], ["Si", 0.4991, 0.8325, 0.0525], ["Si", 0.4988, 0.3325, 0.0525], ["Si", 0.6664, 0.667, 0.0531], ["Si", 0.8338, 0.0017, 0.0526], ["Si", 0.6674, 0.1673, 0.0534], ["Si", 0.8332, 0.5013, 0.0536], ["Si", 0.0006, 0.8337, 0.053], ["Si", 0.0011, 0.3345, 0.0529], ["C", 0.1667, 0.5, 0.0664], ["C", 0.3333, 0.8333, 0.0664], ["C", 0.1667, 1.0, 0.0664], ["C", 0.3333, 0.3333, 0.0664], ["C", 0.5, 0.6667, 0.0664], ["C", 0.5, 0.1667, 0.0664], ["C", 0.6667, 0.5, 0.0664], ["C", 0.8333, 0.8333, 0.0664], ["C", 0.6667, 1.0, 0.0664], ["C", 0.8333, 0.3333, 0.0664], ["C", 0.0, 0.6667, 0.0664], ["C", 0.0, 0.1667, 0.0664], ["Si", 0.1667, 0.5, 0.1065], ["Si", 0.3333, 0.8333, 0.1065], ["Si", 0.1667, 1.0, 0.1065], ["Si", 0.3333, 0.3333, 0.1065], ["Si", 0.5, 0.6667, 0.1065], ["Si", 0.5, 0.1667, 0.1065], ["Si", 0.6667, 0.5, 0.1065], ["Si", 0.8333, 0.8333, 0.1065], ["Si", 0.6667, 1.0, 0.1065], ["Si", 0.8333, 0.3333, 0.1065], ["Si", 0.0, 0.6667, 0.1065], ["Si", 0.0, 0.1667, 0.1065], ["C", 0.1667, 0.6667, 0.1198], ["C", 0.3333, 0.0, 0.1198], ["C", 0.1667, 0.1667, 0.1198], ["C", 0.3333, 0.5, 0.1198], ["C", 0.5, 0.8333, 0.1198], ["C", 0.5, 0.3333, 0.1198], ["C", 0.6667, 0.6667, 0.1198], ["C", 0.8333, 0.0, 0.1198], ["C", 0.6667, 0.1667, 0.1198], ["C", 0.8333, 0.5, 0.1198], ["C", 0.0, 0.8333, 0.1198], ["C", 0.0, 0.3333, 0.1198], ["Si", 0.1667, 0.6667, 0.1598], ["Si", 0.3333, 0.0, 0.1598], ["Si", 0.1667, 0.1667, 0.1598], ["Si", 0.3333, 0.5, 0.1598], ["Si", 0.5, 0.8333, 0.1598], ["Si", 0.5, 0.3333, 0.1598], ["Si", 0.6667, 0.6667, 0.1598], ["Si", 0.8333, 0.0, 0.1598], ["Si", 0.6667, 0.1667, 0.1598], ["Si", 0.8333, 0.5, 0.1598], ["Si", 0.0, 0.8333, 0.1598], ["Si", 0.0, 0.3333, 0.1598], ["C", 1.0, 0.5, 0.1729], ["C", 0.1667, 0.8333, 0.1729], ["C", 0.0, 0.0, 0.1729], ["C", 0.1667, 0.3333, 0.1729], ["C", 0.3333, 0.6667, 0.1729], ["C", 0.3333, 0.1667, 0.1729], ["C", 0.5, 0.5, 0.1729], ["C", 0.6667, 0.8333, 0.1729], ["C", 0.5, 1.0, 0.1729], ["C", 0.6667, 0.3333, 0.1729], ["C", 0.8333, 0.6667, 0.1729], ["C", 0.8333, 0.1667, 0.1729], ["Si", 1.0, 0.5, 0.213], ["Si", 0.1667, 0.8333, 0.213], ["Si", 0.0, 0.0, 0.213], ["Si", 0.1667, 0.3333, 0.213], ["Si", 0.3333, 0.6667, 0.213], ["Si", 0.3333, 0.1667, 0.213], ["Si", 0.5, 0.5, 0.213], ["Si", 0.6667, 0.8333, 0.213], ["Si", 0.5, 1.0, 0.213], ["Si", 0.6667, 0.3333, 0.213], ["Si", 0.8333, 0.6667, 0.213], ["Si", 0.8333, 0.1667, 0.213], ["C", 0.1667, 0.6667, 0.2263], ["C", 0.3333, 0.0, 0.2263], ["C", 0.1667, 0.1667, 0.2263], ["C", 0.3333, 0.5, 0.2263], ["C", 0.5, 0.8333, 0.2263], ["C", 0.5, 0.3333, 0.2263], ["C", 0.6667, 0.6667, 0.2263], ["C", 0.8333, 0.0, 0.2263], ["C", 0.6667, 0.1667, 0.2263], ["C", 0.8333, 0.5, 0.2263], ["C", 0.0, 0.8333, 0.2263], ["C", 0.0, 0.3333, 0.2263], ["H", 0.1667, 0.6667, 0.249], ["H", 0.3333, 0.0, 0.249], ["H", 0.1667, 0.1667, 0.249], ["H", 0.3333, 0.5, 0.249], ["H", 0.5, 0.8333, 0.249], ["H", 0.5, 0.3333, 0.249], ["H", 0.6667, 0.6667, 0.249], ["H", 0.8333, 0.0, 0.249], ["H", 0.6667, 0.1667, 0.249], ["H", 0.8333, 0.5, 0.249], ["H", 0.0, 0.8333, 0.249], ["H", 0.0, 0.3333, 0.249], ["O", 0.982, 0.256, 0.7648], ["O", 0.8742, 0.6858, 0.725], ["O", 0.4996, 0.3291, 0.8098], ["O", 0.4269, 0.6934, 0.8844], ["O", 0.5179, 0.3832, 0.6651], ["Al", 0.4339, 0.2157, 0.6852], ["Ge", 0.5559, 0.4637, 0.7819], ["O", 0.3577, 0.1834, 0.6147], ["O", 0.6938, 0.8895, 0.861], ["Al", 0.8715, 0.8297, 0.6903], ["O", 0.6608, 0.8357, 0.6135], ["O", 0.9829, 0.9768, 0.9654], ["O", 0.3642, 0.88, 0.6639], ["Al", 0.135, 0.3946, 0.6906], ["O", 0.7489, 0.9438, 0.7673], ["O", 0.1388, 0.5097, 0.6604], ["Al", 0.8371, 0.3465, 0.9419], ["O", 0.1711, 0.8336, 0.9643], ["O", 0.0394, 0.1931, 0.6907], ["O", 0.4639, 0.6605, 0.6566], ["O", 0.5602, 0.8991, 0.9131], ["O", 0.9967, 0.0474, 0.8632], ["Ge", 0.2035, 0.244, 0.8422], ["Al", 0.8238, 0.8442, 0.9497], ["O", 0.9816, 0.52, 0.9668], ["Al", 0.826, 0.1329, 0.7813], ["O", 0.2047, 0.1041, 0.7997], ["Al", 0.0993, 0.7827, 0.8914], ["O", 0.3154, 0.1356, 0.9634], ["O", 0.2589, 0.0712, 0.6707], ["O", 0.8798, 0.966, 0.6623], ["O", 0.2922, 0.6457, 0.9641], ["O", 0.1878, 0.372, 0.6154], ["Al", 0.6369, 0.8005, 0.8935], ["O", 0.7087, 0.2091, 0.9191], ["O", 0.9718, 0.5161, 0.754], ["O", 0.2063, 0.4386, 0.7261], ["O", 0.5152, 0.5479, 0.7135], ["O", 0.5265, 0.4956, 0.9645], ["Al", 0.6795, 0.9821, 0.735], ["O", 0.8317, 0.1214, 0.8185], ["O", 0.1803, 0.8499, 0.6169], ["O", 0.6122, 0.6131, 0.8952], ["O", 0.3875, 0.4164, 0.8558], ["O", 0.2934, 0.4169, 0.9112], ["Al", 0.0332, 0.3969, 0.7417], ["O", 0.8155, 0.8697, 0.9133], ["Al", 0.6792, 0.4993, 0.9501], ["Al", 0.1555, 0.1154, 0.6948], ["Al", 0.0374, 0.8401, 0.7386], ["O", 0.8297, 0.6518, 0.6156], ["O", 0.729, 0.1274, 0.7033], ["Al", 0.6055, 0.2307, 0.7442], ["O", 0.8514, 0.4824, 0.6641], ["O", 0.6531, 0.3043, 0.6145], ["Al", 0.6668, 0.1446, 0.6361], ["O", 0.395, 0.3981, 0.7648], ["Al", 0.7932, 0.3199, 0.6881], ["O", 0.0289, 0.1548, 0.9168], ["Al", 0.4194, 0.5259, 0.8867], ["Al", 0.3608, 0.4153, 0.7291], ["Al", 0.7911, 0.8198, 0.7824], ["Al", 0.2027, 0.8963, 0.6537], ["Ge", 0.8452, 0.0761, 0.6856], ["O", 0.6734, 0.4131, 0.7635], ["O", 0.4729, 0.1155, 0.7122], ["Al", 0.5082, 0.335, 0.6294], ["O", 0.7325, 0.6723, 0.6722], ["Al", 0.3798, 0.9689, 0.7377], ["O", 0.8417, 0.2105, 0.9656], ["Al", 0.857, 0.6427, 0.6518], ["Al", 0.9657, 0.4348, 0.6459], ["Al", 0.137, 0.6015, 0.9438], ["Ge", 0.2873, 0.9751, 0.8435], ["Al", 0.4783, 0.8278, 0.6397], ["O", 0.0325, 0.952, 0.7115], ["O", 0.8064, 0.1286, 0.6127], ["O", 0.6558, 0.4132, 0.8645], ["O", 0.2761, 0.8618, 0.8716], ["Ge", 0.2917, 0.5124, 0.6417], ["O", 0.771, 0.4848, 0.9216], ["O", 0.034, 0.4212, 0.9264], ["O", 0.503, 0.4832, 0.6137], ["O", 0.5783, 0.1807, 0.6658], ["Ge", 0.8271, 0.5168, 0.7388], ["O", 0.7127, 0.3655, 0.7165], ["Al", 0.5254, 0.0071, 0.6866], ["O", 0.3426, 0.6763, 0.6149], ["O", 0.9671, 0.848, 0.772], ["Ge", 0.842, 0.9987, 0.8412], ["O", 0.6861, 0.3517, 0.9669], ["O", 0.4957, 0.9056, 0.7232], ["O", 0.3238, 0.1576, 0.8549], ["O", 0.637, 0.9765, 0.6582], ["O", 0.1685, 0.3279, 0.9649], ["O", 0.4402, 0.1187, 0.7628], ["O", 0.2898, 0.405, 0.6709], ["O", 0.5226, 0.0087, 0.9665], ["Ge", 0.5718, 0.0503, 0.9311], ["O", 0.3907, 0.9916, 0.9195], ["Al", 0.7502, 0.552, 0.8882], ["O", 0.8164, 0.6765, 0.9651], ["Al", 0.8236, 0.9761, 0.6281], ["O", 0.8491, 0.2496, 0.6574], ["O", 0.1874, 0.7111, 0.9136], ["O", 0.7749, 0.9236, 0.7102], ["O", 0.8791, 0.8988, 0.8151], ["O", 0.317, 0.2466, 0.7114], ["Al", 0.9909, 0.9997, 0.8997], ["Al", 0.3721, 0.8149, 0.8988], ["Al", 0.2457, 0.985, 0.9402], ["O", 0.9803, 0.9988, 0.6125], ["O", 0.2021, 0.855, 0.7409], ["O", 0.6728, 0.8329, 0.9657], ["O", 0.1166, 0.9396, 0.9109], ["O", 0.9887, 0.4913, 0.6124], ["O", 0.014, 0.7944, 0.6658], ["O", 0.421, 0.0355, 0.8184], ["Al", 0.4955, 0.3351, 0.8485], ["O", 0.9251, 0.6898, 0.881], ["O", 0.659, 0.6436, 0.7888], ["Ge", 0.1315, 0.3253, 0.9287], ["O", 0.1136, 0.863, 0.8313], ["Al", 0.5346, 0.5583, 0.6775], ["Al", 0.3836, 0.1443, 0.7956], ["Al", 0.0557, 0.9324, 0.8046], ["O", 0.6944, 0.1385, 0.7571], ["O", 0.5154, 0.9938, 0.6145], ["O", 0.9692, 0.3841, 0.7055]]}, "definitions": "The barrier for holes is the channel's valence edge less the insulator's, and that for electrons is the insulator's conduction edge less the channel's. By our own rule, the glass's valence edge passes over one filled level for every 20 anions, which in oxides usually puts it 0.2 to 0.7 eV under the highest, and with nitrogen can put it further. Its conduction edge passes over up to as many empty levels that are spread over fewer than ten atoms.", "run_times": ["r²SCAN and HSE06 on the channel's crystal (8 atoms): 8 s on 16 vCPUs (Intel Xeon).", "melt, quench and vibrations of the glass with PET-MAD, 6 runs (117 atoms): 2,836 to 7,201 s each on 4 vCPUs (AMD EPYC).", "r²SCAN relaxation of the glass in the DFT code, 6 runs (117 atoms): 116 to 403 s each on 16 vCPUs (AMD EPYC, Intel Xeon).", "levels of the glass in the DFT code, once with HSE06 and twice with dielectric-dependent PBE0, 6 runs (117 atoms): 180 to 620 s each on 16 vCPUs (AMD EPYC, Intel Xeon).", "melt and quench of the insulator on the channel with PET-MAD, 10 runs (297 atoms): 915 to 1,976 s each on 16 vCPUs (AMD EPYC, Intel Xeon).", "r²SCAN relaxation of the stack in the DFT code, 10 runs (393 atoms): 153 to 537 s each on 16 vCPUs (AMD EPYC, Intel Xeon)."]}